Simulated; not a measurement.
{"material": "amorphous Ge₃₄Te₅₀S₁₆", "family": "selector and phase-change alloys", "design": {"base": "Te", "second": "Ge", "second_percent": 34, "third": "S", "third_percent": 16, "fourth": null, "fourth_percent": 0}, "nominal_atomic_percent": {"Ge": 34.0, "S": 16.0, "Te": 50.0}, "method": "One cell of this glass, which learned potentials quenched from the melt and DFT then relaxed. One cell's values scatter about the glass's. The melts were cooled under a load, which was chosen to bring six trial glasses near their measured densities. So fast a quench leaves more disorder than a real glass has, and the composition may really crystallise or unmix. VASP then calculated the cells in r²SCAN+rVV10 at one k-point, without spin. A cell counts as relaxed if no force is over 0.15 eV/Å. A learned potential proposes how the ions follow a strain or a field, and directions in which it slides are pinned. That can leave one cell's modulus a fifth too high. The moduli are Voigt's averages, an upper bound. Neighbours are counted within 0.4 Å of the sum of their covalent radii but not across four-membered rings, and their means are over the atoms. The mean bond length averages each kind of bond's median. The formation energy is from the elements' crystals and molecules, whose runs had their own cutoff and k-meshes, with no correction. The electrons' responses are plain r²SCAN's. The spectrum is of independent electrons on a finer mesh, with the empty bands raised by HSE06's shift. Tauc's line is fitted where α is 100,000 to 400,000 per cm. The index is at 1550 nm, from that spectrum alone. The index leaves out the defects' absorption, below the Tauc gap or under 0.25 eV in r²SCAN. A nearly gapless cell's index can be a fifth from the others'.", "check_against_measurements": {"summary": "Against measurements on chalcogenide films and glasses, this method's mean error, and its root-mean-square error in a change, were: density 3% low and 4% (32 cases, and 1 with no value); Young's modulus 14% low and 20% (32 cases); index 7% high and 11% (18 cases); dielectric constant κ 4% high and 24% (8 cases, and 2 with no value); Tauc gap 22% low and 29% (27 cases). Over amorphous materials of all sorts, they were 1% high and 2% for 50 bond lengths, and 1% high and 13% for 53 coordination numbers. Between like materials the Tauc gap did no better than predicting no change. There were too few cases to judge dielectric constant κ. No formation energy or thermal conductivity was compared.", "properties": {"density": {"bar": "met", "least_change_taken_as_resolved": "10%"}, "Young's modulus": {"bar": "missed, with an error in a change of 20%, against a bar of 13% and 44% for predicting no change", "least_change_taken_as_resolved": "22%"}, "refractive index": {"bar": "missed, with an error in a change of 11%, against a bar of 3.5% and 22% for predicting no change", "least_change_taken_as_resolved": "13%"}, "mean bond length": {"bar": "missed, with an error in a change of 2.7% among films, against a bar of 2% and 22% for predicting no change", "least_change_taken_as_resolved": "4%"}, "mean coordination number": {"bar": "missed, with an error in a change of 13% (15% among films), against a bar of 10% and 69% for predicting no change", "least_change_taken_as_resolved": "17%"}}, "failed": {"Tauc gap, between like materials": "an error in a change of 29%, against a bar of 9% and 24% for predicting no change"}}, "atoms_in_the_cell": {"Ge": 34, "S": 16, "Te": 50}, "density_g_per_cm3": 5.086, "youngs_modulus_gpa": 27.376, "mean_coordination": 2.72, "mean_bond_length_angstrom": 2.572, "formation_energy_ev_per_atom": -0.019, "static_dielectric_constant": 25.22, "refractive_index": 4.274, "tauc_gap_ev": 0.564, "bulk_modulus_gpa": 19.653, "shear_modulus_gpa": 10.796, "electronic_dielectric_constant": 14.795, "hse06_gap_between_levels_at_gamma_ev": 0.875, "failures": [], "structure_from_the_learned_potential": {"cubic_cell_side_angstrom": 14.466, "positions_angstrom": {"Ge": [[1.569, 12.729, 4.5], [7.184, 7.989, 0.394], [3.931, 11.701, 3.698], [9.602, 8.687, 2.664], [9.013, 8.489, 9.746], [4.775, 5.123, 0.05], [9.481, 4.483, 7.353], [6.027, 7.084, 3.935], [12.174, 6.383, 8.468], [10.163, 6.084, 12.249], [8.613, 12.029, 6.528], [2.045, 12.222, 11.515], [14.243, 6.954, 13.749], [0.164, 1.08, 1.33], [5.892, 1.709, 13.067], [5.515, 10.827, 6.702], [7.212, 4.534, 6.177], [3.758, 6.178, 6.388], [3.13, 12.456, 0.565], [4.589, 7.395, 9.602], [10.112, 12.088, 9.006], [2.159, 1.299, 11.061], [1.372, 4.745, 2.241], [6.733, 8.148, 12.447], [1.743, 4.661, 9.33], [10.248, 9.936, 12.883], [10.843, 13.626, 12.536], [14.459, 0.323, 4.632], [3.105, 5.966, 12.692], [1.446, 14.285, 7.731], [12.128, 0.521, 1.66], [9.623, 5.475, 3.5], [6.248, 12.86, 3.888], [13.032, 8.537, 2.11]], "S": [[5.487, 6.919, 1.401], [0.357, 2.136, 3.364], [11.448, 9.94, 2.813], [4.009, 10.704, 1.655], [0.731, 14.045, 11.443], [12.928, 8.709, 14.339], [10.814, 8.189, 11.359], [7.234, 4.834, 3.935], [3.774, 6.436, 4.199], [0.713, 2.788, 10.29], [4.185, 9.926, 5.15], [0.188, 1.348, 6.633], [9.417, 7.574, 4.555], [10.032, 6.638, 7.733], [2.858, 13.464, 6.179], [7.56, 9.948, 6.594]], "Te": [[0.405, 3.409, 14.428], [2.267, 10.966, 9.21], [3.828, 3.645, 1.941], [12.876, 6.064, 2.948], [14.399, 10.921, 5.506], [12.061, 4.911, 10.609], [8.849, 12.406, 3.805], [0.796, 9.278, 3.23], [3.281, 2.083, 13.341], [14.056, 12.413, 8.162], [7.649, 6.196, 10.963], [4.14, 8.443, 12.285], [7.768, 10.41, 11.662], [14.354, 7.111, 5.142], [6.27, 1.576, 10.511], [11.776, 11.559, 11.241], [12.292, 1.308, 12.255], [11.058, 12.857, 0.543], [11.045, 3.417, 5.56], [3.266, 0.125, 2.099], [7.249, 14.163, 14.134], [10.339, 2.457, 1.604], [8.639, 1.663, 5.295], [10.066, 3.042, 9.458], [11.67, 14.055, 8.085], [5.985, 0.581, 2.47], [6.224, 6.781, 7.088], [0.595, 7.024, 11.301], [4.172, 4.735, 10.448], [13.221, 8.762, 8.731], [6.169, 13.381, 6.501], [1.864, 7.046, 0.816], [0.529, 12.244, 0.458], [8.834, 0.809, 7.915], [2.395, 7.76, 7.888], [2.975, 3.709, 6.85], [7.609, 10.134, 1.83], [7.027, 3.757, 14.218], [5.588, 2.588, 6.616], [4.313, 12.649, 12.706], [11.955, 14.171, 4.149], [3.694, 0.453, 9.177], [0.714, 10.451, 12.846], [13.465, 4.842, 6.815], [5.028, 10.623, 9.25], [9.506, 6.796, 0.776], [12.555, 5.019, 14.303], [8.407, 13.978, 11.453], [10.98, 9.949, 7.576], [10.028, 2.543, 13.278]]}}, "structure_relaxed_by_dft": {"cubic_cell_side_angstrom": 14.512, "positions_angstrom": {"Ge": [[1.781, 12.893, 4.411], [7.29, 7.964, 0.441], [4.022, 11.698, 3.739], [9.813, 8.64, 2.691], [9.005, 9.043, 10.059], [4.879, 5.239, 0.103], [9.493, 4.573, 7.412], [6.166, 7.126, 4.032], [12.065, 6.466, 8.707], [9.676, 6.139, 12.292], [8.72, 11.921, 6.335], [1.921, 12.297, 11.514], [14.155, 6.948, 13.793], [0.057, 1.025, 1.389], [5.919, 1.946, 13.071], [5.715, 10.581, 6.678], [7.225, 4.503, 6.241], [3.774, 6.24, 6.346], [3.053, 12.626, 0.557], [4.532, 7.635, 9.594], [10.085, 11.772, 8.724], [2.16, 1.363, 11.108], [1.374, 4.639, 2.124], [6.556, 8.241, 12.606], [2.027, 4.552, 9.364], [10.286, 9.937, 13.156], [10.864, 13.553, 12.473], [14.497, 0.302, 4.63], [3.13, 5.727, 12.777], [1.513, 14.386, 7.684], [12.091, 0.322, 1.645], [9.678, 5.362, 3.439], [6.103, 13.135, 4.016], [13.209, 8.513, 2.283]], "S": [[5.588, 6.946, 1.509], [0.053, 2.171, 3.386], [11.633, 9.948, 2.997], [4.23, 11.003, 1.588], [0.684, 14.197, 11.544], [13.0, 8.747, 0.043], [10.672, 8.17, 11.626], [7.276, 4.804, 4.004], [3.879, 6.492, 4.161], [0.74, 2.84, 10.211], [4.276, 9.879, 5.082], [0.15, 1.345, 6.638], [9.61, 7.436, 4.549], [9.992, 6.723, 7.825], [3.0, 13.682, 6.138], [7.755, 9.822, 6.22]], "Te": [[0.234, 3.274, 14.406], [2.109, 11.14, 9.147], [3.913, 3.653, 1.911], [13.041, 5.997, 3.077], [0.271, 10.882, 5.353], [11.79, 4.976, 10.881], [8.645, 12.676, 3.624], [1.03, 9.144, 3.316], [3.263, 2.285, 13.376], [14.312, 12.486, 8.244], [7.478, 6.725, 10.631], [3.956, 8.397, 12.288], [7.706, 10.543, 12.101], [0.039, 6.887, 5.436], [6.297, 2.157, 10.496], [11.671, 11.437, 11.152], [12.351, 1.181, 12.371], [11.026, 12.736, 0.438], [10.995, 3.602, 5.467], [2.969, 0.288, 2.036], [7.172, 14.323, 14.058], [10.279, 2.239, 1.68], [8.871, 1.682, 5.132], [10.189, 3.079, 9.447], [11.452, 14.095, 8.303], [5.77, 0.79, 2.643], [6.218, 6.754, 7.12], [0.365, 6.994, 11.331], [4.551, 4.478, 10.393], [13.121, 8.833, 9.035], [6.269, 13.183, 6.706], [1.867, 6.911, 0.663], [0.464, 12.245, 0.459], [8.95, 0.763, 7.759], [2.324, 7.802, 7.788], [3.041, 3.703, 6.758], [7.772, 10.106, 1.904], [7.142, 3.97, 14.188], [5.587, 2.533, 6.666], [4.188, 12.77, 12.715], [12.075, 13.837, 4.1], [3.627, 0.478, 9.168], [0.603, 10.513, 12.848], [13.545, 4.905, 7.212], [5.311, 10.256, 9.241], [9.703, 6.875, 0.654], [12.464, 5.072, 0.078], [8.404, 14.011, 11.537], [11.542, 10.13, 7.139], [10.15, 2.498, 13.363]]}}, "run_times": ["melt and quench on a learned NEP in LAMMPS, and an anneal on PET-MAD-S 1.6, 6 runs (100 atoms): 845 to 1,096 s each on 4 vCPUs (AMD EPYC).", "r²SCAN+rVV10 relaxation in VASP, 6 runs (100 atoms): 589 to 1,373 s each on 16 vCPUs (AMD EPYC).", "r²SCAN response to a field in VASP, 4 runs (100 atoms): 1,687 to 5,122 s each on 16 vCPUs (AMD EPYC, Intel Xeon).", "r²SCAN+rVV10 force constants in VASP, 4 runs (100 atoms): 483 to 749 s each on 16 vCPUs (AMD EPYC, Intel Xeon).", "r²SCAN+rVV10 elastic constants in VASP, 6 runs (100 atoms): 677 to 1,583 s each on 16 vCPUs (AMD EPYC, Intel Xeon).", "HSE06 levels in VASP, 4 runs (100 atoms): 136 to 255 s each on 16 vCPUs (AMD EPYC).", "r²SCAN optical spectrum in VASP, 4 runs (100 atoms): 553 to 1,077 s each on 16 vCPUs (AMD EPYC)."]}